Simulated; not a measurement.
{"formula": "ZnGaAsS", "space_group": "R3m", "property": "point defect", "of": {"defect": "Zn vacancy"}, "method": {"name": "HSE06 supercell at one k-point, with the atoms held where r²SCAN left them after a search in PBEsol, and corrected for its size", "program": "VASP 6.6.1, with our DFT code for the band gap and the permittivities, and pydefect 0.10.1 for the correction", "known_error": "This sort of defect wasn't checked systematically, but donors' levels deeper than 0.1 eV were 0.3 eV from measured ones on average, and anion vacancies' 0.5 eV; it binds localised holes less deeply than our study in r²SCAN, by up to 2 eV in the widest gaps."}, "notes": ["Charges from +2 to −2 were calculated, in a supercell of 48 atoms whose images lie 10.4 Å apart. There, at one mean-value k-point, away from Γ, VASP relaxed 19 defect structures with PBEsol, and then, with r²SCAN, the best at each charge that the defect held. A relaxation stops, often at its first step in the second functional, once it is predicted to gain under 4 meV more in the first or 8 meV in the second, and that gain is counted. One that runs out of steps may have up to 50 meV left. The size correction (after Kumagai and Oba) uses a static permittivity of 10.7 to 11.1 by axis.", "At a charge of 0 or above, the vacancy's holes can bond the anions around it in many ways. So further starting structures brought those anions together, or moved one towards the empty site. The most promising new structures, if any, were also relaxed in r²SCAN, and count where it finds them clearly lower. A still lower one isn't ruled out.", "The remaining notes are on the crystal's structure and ground state.", "The gap in r²SCAN is typically 20 to 30% too narrow, by our tests."], "values": {"host_band_gap_eV": 1.92, "stable_charges": [0, -1, -2], "further_charges_may_be_stable": true, "transition_levels": [{"charges": "0/-1", "above_valence_band_eV": null, "below_conduction_band_eV": null}, {"charges": "-1/-2", "above_valence_band_eV": 0.53, "below_conduction_band_eV": 1.39}]}, "structure": {"cell": {"a": 3.922, "c": 19.163}, "sites": [["Zn", "3a", 0, 0, 0], ["Ga", "3a", 0, 0, 0.4974], ["As", "3a", 0, 0, 0.8732], ["S", "3a", 0, 0, 0.3748]], "relaxed_in": "r²SCAN", "starting_structure": "a calculated one, made by putting other elements into a structure from the Materials Project or the Crystallography Open Database and relaxing it with the learned potential PET-OMat"}, "ground_state": {"method": "r²SCAN", "program": "our DFT code", "energy_above_hull_meV_per_atom": 40, "magnetic_order": "none"}, "notes_on_the_results": {"notes": ["VASP then ran HSE06 on two of the defect's structures and on the perfect cell, with the atoms held. Those are the states that were stable in r²SCAN or might become so, and the hybrid hasn't tested any other charge. The valence-band top is the perfect cell's highest level, moved by r²SCAN's step from its k-point to the true top, and the gap of 1.9 eV is HSE06's by our DFT code.", "As the Fermi level rises through the gap, the defect's charge goes from 0 to −1, then −2. (0/−1) isn't settled: at a charge of 0, a further hole may well be held like the one before it, but this method can't show by how much. (−1/−2) lies 0.53 eV above the valence-band top and 1.39 eV below the conduction-band bottom. It isn't known whether the defect can turn positive.", "Counting from the valence-band top, the study from r²SCAN's energies, in the same gap, has (0/−1) not settled; (−1/−2) at 0.68 eV. That study's energy at a charge of −1 isn't plain r²SCAN's, whose self-interaction tends to spread a carrier. The trapped hole's energy is taken from its orbital, as calculated in the same structure without that carrier.", "At a charge of −2, its 3 nearest S (at first 2.40 Å away) move about 0.05 Å outwards, and its nearest As (at first 2.43 Å away) moves about 0.2 Å inwards. At a charge of −1, with one unpaired electron and 71% of the atoms' spin on one As, its 3 nearest S (at first 2.40 Å away) move by under 0.05 Å on average, and its nearest As (at first 2.43 Å away) moves about 0.15 Å outwards.", "With self-interaction taken out, the study in r²SCAN traps a hole 0.68 eV from the valence-band top, at a charge of −1. Methods can differ by half an eV or more on such a carrier, even on one structure."]}, "run_times": {"this_property": ["Our DFT code, r²SCAN single point (4 atoms, 108 k-points): 7 s on 4 vCPUs (Intel Xeon).", "Our DFT code, HSE06 single point with band energies (4 atoms, 196 k-points, bands at 1 k-point): 32 s on 16 vCPUs (AMD EPYC).", "Our DFT code, r²SCAN single point with band energies (4 atoms, 256 k-points, bands at 4 k-points): 6 s on 4 vCPUs (AMD EPYC).", "Our DFT code, r²SCAN DFPT Γ-point phonons, permittivity and Born charges with their ground state (4 atoms, 256 k-points, 864-point k-mesh for the density and further k-points of its own for the field's response): 91 s on 4 vCPUs (AMD EPYC).", "pydefect, finite-size charge corrections, 21 runs: 2 to 4 s each on 4 vCPUs, summing to 54 s.", "Its runs, timed or not, include those on the perfect crystal, and the semilocal search for the defect's structures."]}}